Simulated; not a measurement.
{"formula": "SbP3O9", "space_group": "Cc", "property": "surface energy and band edges", "of": {"face": "(1 1 1)", "terminations": ["half a plane of O, with half a plane of O at 0.14 Å and O at 1.13 Å beneath it as cut", "half a plane of O, with half a plane of O at 0.13 Å and O at 0.84 Å beneath it as cut"]}, "method": {"name": "r²SCAN on a slab", "program": "dft"}, "notes": ["The cut isn't flat, but goes round some atoms.", "The cut breaks 3.3 Sb–O (2.05 to 2.34 Å) and 1.1 P–O (1.61 Å) bonds per nm², besides 1.1 Sb–O (2.91 Å) contacts, for the two new faces together.", "The slab's two sides differ, so its energy and stress are their means, and any pair of numbers is in the order of the terminations.", "The slab is bare and stoichiometric. A learned potential (PET-OMat) chose its cut.", "The values leave out spin–orbit coupling.", "The remaining notes are on the crystal's structure and ground state.", "The gap in r²SCAN is typically 20 to 30% too narrow, by our tests."], "caution": "Some of these results are doubtful; see the notes after them.", "values": {"mean_surface_energy_J_per_m2": null, "ionisation_energy_eV": null, "electron_affinity_eV": null}, "structure": {"cell": {"a": 13.938, "b": 6.595, "c": 10.267, "beta": 124.76}, "sites": [["Sb", "4a", 0, 0.2667, 0], ["P", "4a", 0.17, 0.1424, 0.8796], ["P", "4a", 0.2449, 0.4263, 0.736], ["P", "4a", 0.3437, 0.0611, 0.6758], ["O", "4a", 0.0614, 0.2432, 0.8481], ["O", "4a", 0.1601, 0.0357, 0.2872], ["O", "4a", 0.1215, 0.5066, 0.1158], ["O", "4a", 0.2504, 0.3171, 0.8776], ["O", "4a", 0.2647, 0.2514, 0.6465], ["O", "4a", 0.248, 0.1035, 0.0682], ["O", "4a", 0.3408, 0.5755, 0.8029], ["O", "4a", 0.402, 0.0038, 0.3461], ["O", "4a", 0.42, 0.1045, 0.6219]], "relaxed_in": "r²SCAN", "starting_structure": "a calculated one from the Alexandria database", "slab": {"atoms": 130, "thickness_A": 21.0, "surface_cell": {"a": 7.71, "b": 12.2, "gamma": 78.3}}}, "ground_state": {"method": "r²SCAN", "program": "dft", "energy_above_hull_meV_per_atom": 0, "magnetic_order": "none"}, "notes_on_the_results": {"notes": ["As cut, the slab has an electric field inside, from a polar cut or from charge that passes between its sides, and it wasn't relaxed. Another termination of this face needn't have one. Such a field tilts a slab's levels, and makes its energy depend on its thickness. So its figures are unreliable, and none is given as a value.", "The remaining notes are on the crystal's structure and ground state.", "The crystal's relaxation moved far from the starting structure."], "on_the_method": {"known_error": "None applies, since it gives no value."}}, "run_times": {"this_property": ["The learned potential PET-OMat, first guess at the structure, which DFT may not use (26 atoms): 11 s on 4 vCPUs (Intel Xeon).", "The learned potential PET-OMat, screening and relaxations of candidate slabs, 5 runs (at most 128 atoms): from 4.0 min (1 face) to 13 min (13 faces) on 16 vCPUs, summing to 33 min.", "r²SCAN single point, 19 runs: from 33 s (78 atoms, 8 k-points, cell with vacuum) to 7.2 min (130 atoms, 30 k-points, cell with vacuum) on 16 vCPUs (AMD EPYC), summing to 46 min.", "r²SCAN single point, 2 runs (26 atoms): 28 s (36 k-points) and 31 s (40 k-points) on 4 vCPUs (AMD EPYC).", "r²SCAN single point, 4 runs: from 26 s (26 atoms, 42 k-points) to 1.9 min (52 atoms, 8 k-points, cell with vacuum) on 4 vCPUs (Intel Xeon), summing to 3.6 min.", "r²SCAN relaxation in a fixed cell (52 atoms, 6 k-points, cell with vacuum, 8 steps): 95 s on 4 vCPUs (Intel Xeon 6975P-C).", "r²SCAN relaxation in a fixed cell, 4 runs (cell with vacuum): from 85 s (78 atoms, 4 k-points, 15 steps) to 4.9 min (130 atoms, 4 k-points, 23 steps) on 16 vCPUs (AMD EPYC), summing to 11 min.", "r²SCAN single point with band energies, 2 runs (cell with vacuum): 76 s (78 atoms, 8 k-points, bands at 17 k-points) and 8.2 min (130 atoms, 30 k-points, bands at 14 k-points) on 16 vCPUs (AMD EPYC).", "r²SCAN single point with band energies, 2 runs (26 atoms, bands at 1 k-point): 16 s (18 k-points) and 16 s (24 k-points) on 4 vCPUs (AMD EPYC).", "HSE06 single point with band energies (26 atoms, 18 k-points, bands at 2 k-points): 30 s on 16 vCPUs (AMD EPYC).", "HSE06 single point (78 atoms, 6 k-points, cell with vacuum): 4.7 min on 16 vCPUs (AMD EPYC).", "Together these used 29 vCPU-hours.", "These runs were for 5 cuts of its faces together."]}}